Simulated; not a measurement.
{"formula": "ZrCuAg", "space_group": "P-6m2", "property": "plasma frequency and Fermi velocity", "method": {"name": "r²SCAN", "program": "The DFT code and BoltzTraP2 26.3.1", "known_error": "In our tests on 28 metals, its plasma frequencies missed the measured ones by 13% in the median and were mostly too high, most of all in the magnets Fe and FeSn, at 1.7 and 2.6 times the measured."}, "notes": ["BoltzTraP2 interpolated the bands from 324 irreducible k-points. The sums over the Fermi surface are at 300 K, without spin–orbit coupling. The plasma frequency is Drude's, unscreened. All electrons are taken to have one mean free path λ, which isn't calculated. Correlations that make electrons heavier are left out."], "values": {"plasma_frequency_eV": 4.95, "rms_fermi_velocity_1e5_m_per_s": 5.02, "resistivity_times_mean_free_path_1e-16_ohm_m2": 10.8, "lowest_plasma_frequency_eV": 4.57, "highest_plasma_frequency_eV": 5.63, "resistivity_times_mean_free_path_along_best_axis_1e-16_ohm_m2": 8.63, "resistivity_times_mean_free_path_along_worst_axis_1e-16_ohm_m2": 12.3}, "structure": {"cell": {"a": 4.533, "c": 2.847}, "sites": [["Zr", "1a", 0, 0, 0], ["Cu", "1d", "1/3", "2/3", 0.5], ["Ag", "1f", "2/3", "1/3", 0.5]], "relaxed_in": "r²SCAN", "starting_structure": "a calculated one from the Alexandria database"}, "ground_state": {"method": "r²SCAN", "program": "dft", "energy_above_hull_meV_per_atom": 81, "magnetic_order": "none"}, "notes_on_the_results": {"notes": ["The plasma frequency is 4.57 eV in the ab plane and 5.63 along c, with a root mean square of 4.95. On their own k-mesh, these sums have 0.63 states per eV and atom at the Fermi level.", "The resistivity times λ is 12.3 × 10⁻¹⁶ Ω m² in the ab plane and 8.63 along c, with a harmonic mean of 10.8."]}, "run_times": {"this_property": ["r²SCAN single point with band energies, 3 runs (3 atoms, 1,134 k-points): from 8 s (bands at 126 k-points) to 15 s (bands at 320 k-points) on 4 vCPUs, summing to 33 s.", "BoltzTraP2, band interpolation and Boltzmann transport, 2 runs (3 atoms, 3 bands): 10 s (324 irreducible k-points) and 11 s (126 irreducible k-points) on 4 vCPUs (AMD EPYC).", "Together these used 3.6 vCPU-minutes."]}}